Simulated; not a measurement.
{"formula": "C13H9NO2", "space_group": "P2_1", "property": "band gap", "method": {"name": "HSE06, without phonons or spin–orbit coupling, but for the values that name the coupling", "program": "dft", "known_error": ""}, "notes": ["Coordinates of k are in the reciprocal axes of the conventional cell."], "values": {"band_gap_eV": 3.6, "gap_type": "direct", "valence_top_at": "zone-boundary point k = (0.5, 0, −0.5)", "conduction_bottom_at": "zone-boundary point k = (0.5, 0, −0.5)", "least_direct_gap_eV": 3.6, "band_gap_with_spin_orbit_eV": 3.6}, "structure": {"cell": {"a": 5.839, "b": 3.732, "c": 21.518, "beta": 91.01}, "sites": [["C", "2a", 0.0071, 0, 0.0965], ["C", "2a", 0.0391, 0.0977, 0.1581], ["C", "2a", 0.063, 0.3705, 0.4009], ["C", "2a", 0.1296, 0.301, 0.2885], ["C", "2a", 0.1789, 0.0581, 0.0536], ["C", "2a", 0.1922, 0.5147, 0.4495], ["C", "2a", 0.245, 0.258, 0.1781], ["C", "2a", 0.2786, 0.3644, 0.2428], ["C", "2a", 0.3833, 0.2158, 0.0731], ["C", "2a", 0.3903, 0.5789, 0.362], ["C", "2a", 0.3976, 0.6464, 0.4254], ["C", "2a", 0.417, 0.3155, 0.1347], ["C", "2a", 0.4574, 0.1628, 0.6869], ["H", "2a", 0.0307, 0.6618, 0.7179], ["H", "2a", 0.0968, 0.5478, 0.8093], ["H", "2a", 0.1023, 0.7417, 0.601], ["H", "2a", 0.1531, 0.3758, 0.918], ["H", "2a", 0.1401, 0.5219, 0.4973], ["H", "2a", 0.152, 0.9787, 0.0056], ["H", "2a", 0.4241, 0.9414, 0.8506], ["H", "2a", 0.4653, 0.2795, 0.5497], ["H", "2a", 0.518, 0.2622, 0.0399], ["O", "2a", 0.2805, 0.3327, 0.6817], ["O", "2a", 0.4819, 0.5411, 0.2545], ["N", "2a", 0.1844, 0.4089, 0.3481]], "relaxed_in": "r²SCAN+rVV10", "starting_structure": "a measured one from the Crystallography Open Database"}, "ground_state": {"method": "r²SCAN+rVV10", "program": "dft", "energy_above_hull_meV_per_atom": 237, "band_gap_eV": 2.94, "magnetic_order": "none"}, "notes_on_the_results": {"notes": ["Spin–orbit coupling doesn't change the gap in r²SCAN on this structure, and so is taken not to change HSE06's."]}, "run_times": {"this_property": ["HSE06 single point with band energies (50 atoms, 24 k-points, bands at 4 k-points): 47 s on 16 vCPUs (Intel Xeon).", "r²SCAN single point (50 atoms, 20 k-points): 9 s on 4 vCPUs (AMD EPYC).", "r²SCAN single point (50 atoms, 80 k-points): 21 s on 16 vCPUs (Intel Xeon).", "r²SCAN single point with band energies, 3 runs (50 atoms, 20 k-points): from 21 s (bands at 20 k-points) to 38 s (bands at 29 k-points) on 16 vCPUs (Intel Xeon), summing to 94 s.", "r²SCAN+SOC single point with band energies (50 atoms, 20 k-points, with a search for the band edges over many further k-points): 2.6 min on 16 vCPUs (Intel Xeon).", "Together these used 86 vCPU-minutes.", "Of these, the runs added for a study of the band edges with spin–orbit coupling (methods run: r²SCAN, r²SCAN+SOC) used 74 vCPU-minutes.", "A calculation may also rest on runs that weren't added for it."]}}